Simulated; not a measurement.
{"formula": "Ag2HgHF6", "space_group": "Pc", "property": "orbital make-up of the electronic states", "method": {"name": "r²SCAN, with Löwdin's projections of the states", "program": "our DFT code", "known_error": "In our tests on 61 crystals, our DFT code and VASP agreed within 0.05 eV on a centre and 1 point on a share nine times in ten, but another choice of orbitals often changes a share by 10 to 60% of itself, and typically moves a centre by 0.1 eV, or by 0.3 for an early metal's d and 0.7 for a metal's p."}, "notes": ["Our DFT code projects the states on free atoms' orbitals, made orthogonal by Löwdin's method, and our own script averages over energy, so counts and shares are approximate.", "A shell's centre is the mean energy of the middle 80% of its filled states, over all its element's atoms, and its marks are the means around their 10% and 90% points. Its count includes its share of the bonds, so a formally empty shell has one too.", "What a shell has below the lowest energy that is counted, as in the 2s bands of N, O and F, is left out, so its count can be short.", "Energies are from the valence-band top, and states are counted down to −12 eV, or −17 for Hg 5d. A shell may have gaps between its marks, so its centre is a mean and needn't be a level. Weight in a distant band can pull a mark far out, and the centre too.", "The shares of the highest filled and the lowest empty state are means over any states that are degenerate with them. Those within 0.3 eV can differ, since a flatter band nearby can outweigh that state.", "The rest of the states lies in shells that aren't named, such as most elements' outer s, or in no orbital, as between the atoms. Most metals' empty p shells aren't projected on, so their neighbours' counts and shares take in part of that weight.", "These states are calculated without spin–orbit coupling, which would split Hg 5d.", "The remaining notes are on the crystal's structure and ground state.", "r²SCAN can choose the wrong magnetic order, or give one to a crystal that really has none."], "caution": "The crystal's structure or ground state is in some doubt; see the notes after the results.", "values": {"filled_shells": {"Ag 4d": {"electrons_per_atom": 9.6, "centre_eV": -1.92, "lower_mark_eV": -4.6, "upper_mark_eV": -0.5}, "Hg 5d": {"electrons_per_atom": 9.9, "centre_eV": -5.49, "lower_mark_eV": -6.8, "upper_mark_eV": -3.0}, "H 1s": {"electrons_per_atom": 0.3, "centre_eV": -8.13, "lower_mark_eV": -8.2, "upper_mark_eV": -6.2}, "F 2p": {"electrons_per_atom": 5.7, "centre_eV": -4.09, "lower_mark_eV": -6.4, "upper_mark_eV": -2.0}}, "shares_within_0.3_eV_of_the_valence_band_top_percent": {"Ag 4d": 71, "F 2p": 26, "Hg 5d": 1, "the rest": 2}, "shares_within_0.3_eV_of_the_conduction_band_bottom_percent": {"Ag 4d": 62, "F 2p": 35, "Hg 5d": 1, "the rest": 3}, "shares_of_the_highest_filled_state_percent": {"Ag 4d": 72, "F 2p": 25, "the rest": 2}, "shares_of_the_lowest_empty_state_percent": {"Ag 4d": 64, "F 2p": 32, "the rest": 4}, "other_spins_edge_below_the_valence_band_top_eV": 0.23, "other_spins_edge_above_the_conduction_band_bottom_eV": 1.07, "top_and_bottom_have_opposite_spins": false}, "structure": {"cell": {"a": 6.116, "b": 4.538, "c": 11.862, "beta": 117.76}, "sites": [["Ag", "2a", 0, 0.2095, 0], ["Ag", "2a", 0.3508, 0.2649, 0.3723], ["Hg", "2a", 0.6672, 0.2713, 0.1896], ["H", "2a", 0.1582, 0.2617, 0.6905], ["F", "2a", 0.0313, 0.4666, 0.3641], ["F", "2a", 0.0564, 0.0788, 0.6842], ["F", "2a", 0.2949, 0.4969, 0.7021], ["F", "2a", 0.3578, 0.0117, 0.5237], ["F", "2a", 0.645, 0.0558, 0.3425], ["F", "2a", 0.7052, 0.4508, 0.0389]], "relaxed_in": "r²SCAN", "starting_structure": "a calculated one from the Alexandria database"}, "ground_state": {"method": "r²SCAN", "program": "our DFT code", "energy_above_hull_meV_per_atom": 65, "magnetic_order": "ferromagnetic"}, "notes_on_the_results": {"notes": ["The remaining notes are on the crystal's structure and ground state.", "The crystal's relaxation began in space group P2_1/c with 20 atoms in the primitive cell, and didn't keep that symmetry.", "Without a U, the gap in r²SCAN of a compound with moments on an open d shell can be several times too narrow."]}, "run_times": {"this_property": ["Our DFT code, r²SCAN single point with density of states (40 atoms, 60 k-points, 324-point k-mesh for the density of states, spin-polarised): 19 min on 16 vCPUs (Intel Xeon)."]}}